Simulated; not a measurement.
{"formula": "SrGeOSe2", "space_group": "P2_12_12_1", "property": "Raman spectrum", "method": {"name": "harmonic modes at Γ, from force constants, Born charges and Raman tensors by perturbation theory in r²SCAN, with Placzek's formula for a powder's areas at 532 nm and 300 K, off resonance", "program": "The DFT code, with our own scripts for the modes, their symmetries and their areas", "known_error": "In our tests on 40 insulators, half of 110 measured Raman lines were met within 1.4%, and nine in ten within 7%; the line of largest area was the one that is measured strongest in 8 of 10 crystals (whose spectra we took from memory), and no efficiency was set against a measured one."}, "notes": ["Strongest means of largest area. Widths aren't calculated, and a narrow line may stand taller.", "Only a few kinds of bond are examined in naming a mode's motion, so it may also stretch others.", "The remaining notes are on the crystal's structure and ground state.", "The gap in r²SCAN is typically 20 to 30% too narrow, by our tests."], "caution": "Some of these results are doubtful; see the notes after them.", "values": {"lines_allowed_by_symmetry": 57, "strongest_line_cm-1": 193, "strongest_line_percent_of_area": 37, "strongest_line_efficiency_1e-9_per_cm_per_sr": 1200, "total_efficiency_1e-9_per_cm_per_sr": 3200, "lines": [{"frequency_cm-1": 31, "symmetry": "B2", "area_percent_of_strongest": null, "kinetic_energy_and_motion": "Sr 52%, Se 46%"}, {"frequency_cm-1": 42, "symmetry": "B1", "area_percent_of_strongest": null, "kinetic_energy_and_motion": "Sr 42%, Se 40%"}, {"frequency_cm-1": 49, "symmetry": "A", "area_percent_of_strongest": null, "kinetic_energy_and_motion": "Se 55%, Ge 33%"}, {"frequency_cm-1": 52, "symmetry": "A", "area_percent_of_strongest": 16, "kinetic_energy_and_motion": "Se 54%, Sr 45%"}, {"frequency_cm-1": 53, "symmetry": "B3", "area_percent_of_strongest": "<1", "kinetic_energy_and_motion": "Se 67%, Sr 23%"}, {"frequency_cm-1": 56, "symmetry": "B1", "area_percent_of_strongest": 12, "kinetic_energy_and_motion": "Sr 44%, Se 42%"}, {"frequency_cm-1": 61, "symmetry": "A", "area_percent_of_strongest": 3, "kinetic_energy_and_motion": "Se 46%, Sr 39%"}, {"frequency_cm-1": 65, "symmetry": "B2", "area_percent_of_strongest": 1, "kinetic_energy_and_motion": "Se 54%, Sr 36%"}, {"frequency_cm-1": 78, "symmetry": "B2", "area_percent_of_strongest": "<1", "kinetic_energy_and_motion": "Se 51%, Ge 32%"}, {"frequency_cm-1": 79, "symmetry": "B3", "area_percent_of_strongest": "<1", "kinetic_energy_and_motion": "Se 58%, Sr 23%"}, {"frequency_cm-1": 81, "symmetry": "B1", "area_percent_of_strongest": "<1", "kinetic_energy_and_motion": "Se 55%, Sr 25%, Ge 17%"}, {"frequency_cm-1": 91, "symmetry": "B2", "area_percent_of_strongest": 6, "kinetic_energy_and_motion": "Se 66%, Sr 19%"}, {"frequency_cm-1": 93, "symmetry": "B3", "area_percent_of_strongest": 3, "kinetic_energy_and_motion": "Sr 63%, Se 35%"}, {"frequency_cm-1": 93, "symmetry": "B1", "area_percent_of_strongest": 6, "kinetic_energy_and_motion": "Se 80%, Sr 16%"}, {"frequency_cm-1": 93, "symmetry": "A", "area_percent_of_strongest": 3, "kinetic_energy_and_motion": "Se 67%, Sr 27%"}, {"frequency_cm-1": 97, "symmetry": "B1", "area_percent_of_strongest": 3, "kinetic_energy_and_motion": "Se 55%, Sr 32%"}, {"frequency_cm-1": 100, "symmetry": "A", "area_percent_of_strongest": 8, "kinetic_energy_and_motion": "Sr 61%, Se 36%"}, {"frequency_cm-1": 104, "symmetry": "B3", "area_percent_of_strongest": 2, "kinetic_energy_and_motion": "Se 58%, Ge 19%, Sr 17%"}, {"frequency_cm-1": 104, "symmetry": "A", "area_percent_of_strongest": 6, "kinetic_energy_and_motion": "Se 49%, Sr 42%"}, {"frequency_cm-1": 107, "symmetry": "B2", "area_percent_of_strongest": "<1", "kinetic_energy_and_motion": "Se 60%, Sr 36%"}, {"frequency_cm-1": 110, "symmetry": "A", "area_percent_of_strongest": 6, "kinetic_energy_and_motion": "Se 56%, Sr 21%"}, {"frequency_cm-1": 111, "symmetry": "B3", "area_percent_of_strongest": 2, "kinetic_energy_and_motion": "Se 59%, Sr 38%"}, {"frequency_cm-1": 121, "symmetry": "B1", "area_percent_of_strongest": 4, "kinetic_energy_and_motion": "Se 53%, Sr 39%"}, {"frequency_cm-1": 122, "symmetry": "B2", "area_percent_of_strongest": 4, "kinetic_energy_and_motion": "Se 71%, Sr 24%"}, {"frequency_cm-1": 127, "symmetry": "B1", "area_percent_of_strongest": 5, "kinetic_energy_and_motion": "Se 81%"}, {"frequency_cm-1": 130, "symmetry": "B3", "area_percent_of_strongest": 5, "kinetic_energy_and_motion": "Se 78%, Sr 17%"}, {"frequency_cm-1": 131, "symmetry": "A", "area_percent_of_strongest": "<1", "kinetic_energy_and_motion": "Se 55%, Sr 44%"}, {"frequency_cm-1": 137, "symmetry": "B2", "area_percent_of_strongest": 2, "kinetic_energy_and_motion": "Se 69%, Sr 27%"}, {"frequency_cm-1": 139, "symmetry": "B2", "area_percent_of_strongest": 1, "kinetic_energy_and_motion": "Sr 63%, Se 26%"}, {"frequency_cm-1": 140, "symmetry": "B3", "area_percent_of_strongest": "<1", "kinetic_energy_and_motion": "Sr 65%, Ge 18%"}, {"frequency_cm-1": 159, "symmetry": "A", "area_percent_of_strongest": 8, "kinetic_energy_and_motion": "Se 45%, Ge 29%, O 20%"}, {"frequency_cm-1": 159, "symmetry": "B1", "area_percent_of_strongest": "<1", "kinetic_energy_and_motion": "Sr 54%, Se 40%"}, {"frequency_cm-1": 160, "symmetry": "B3", "area_percent_of_strongest": "<1", "kinetic_energy_and_motion": "Se 45%, Ge 21%, O 17%"}, {"frequency_cm-1": 185, "symmetry": "A", "area_percent_of_strongest": "<1", "kinetic_energy_and_motion": "O 66%, Ge 27%"}, {"frequency_cm-1": 186, "symmetry": "B3", "area_percent_of_strongest": 3, "kinetic_energy_and_motion": "O 60%, Ge 25%"}, {"frequency_cm-1": 190, "symmetry": "B3", "area_percent_of_strongest": 12, "kinetic_energy_and_motion": "Se 72%, Ge 18%"}, {"frequency_cm-1": 193, "symmetry": "A", "area_percent_of_strongest": 100, "kinetic_energy_and_motion": "Se 78%, Ge 15%"}, {"frequency_cm-1": 250, "symmetry": "B1", "area_percent_of_strongest": 3, "kinetic_energy_and_motion": "Se 68%, Ge 27%"}, {"frequency_cm-1": 251, "symmetry": "B2", "area_percent_of_strongest": 2, "kinetic_energy_and_motion": "Se 60%, Ge 29%"}, {"frequency_cm-1": 254, "symmetry": "B1", "area_percent_of_strongest": 2, "kinetic_energy_and_motion": "Ge 68%, O 20%"}, {"frequency_cm-1": 258, "symmetry": "B2", "area_percent_of_strongest": "<1", "kinetic_energy_and_motion": "Ge 65%"}, {"frequency_cm-1": 319, "symmetry": "B1", "area_percent_of_strongest": "<1", "kinetic_energy_and_motion": "O 70%, Ge 23%"}, {"frequency_cm-1": 320, "symmetry": "A", "area_percent_of_strongest": 22, "kinetic_energy_and_motion": "Ge 70%, Se 20%"}, {"frequency_cm-1": 320, "symmetry": "B3", "area_percent_of_strongest": 1, "kinetic_energy_and_motion": "Ge 69%, Se 21%"}, {"frequency_cm-1": 323, "symmetry": "B2", "area_percent_of_strongest": "<1", "kinetic_energy_and_motion": "O 59%, Ge 30%"}, {"frequency_cm-1": 328, "symmetry": "A", "area_percent_of_strongest": 8, "kinetic_energy_and_motion": "Ge 66%, Se 33%"}, {"frequency_cm-1": 333, "symmetry": "B1", "area_percent_of_strongest": "<1", "kinetic_energy_and_motion": "Ge 54%, Se 26%, O 19%"}, {"frequency_cm-1": 335, "symmetry": "B2", "area_percent_of_strongest": "<1", "kinetic_energy_and_motion": "Ge 47%, O 29%, Se 23%"}, {"frequency_cm-1": 343, "symmetry": "B3", "area_percent_of_strongest": "<1", "kinetic_energy_and_motion": "Ge 66%, Se 33%"}, {"frequency_cm-1": 499, "symmetry": "A", "area_percent_of_strongest": 4, "kinetic_energy_and_motion": "O 90%"}, {"frequency_cm-1": 500, "symmetry": "B3", "area_percent_of_strongest": "<1", "kinetic_energy_and_motion": "O 90%"}, {"frequency_cm-1": 524, "symmetry": "B1", "area_percent_of_strongest": "<1", "kinetic_energy_and_motion": "O 74%, Ge 26%"}, {"frequency_cm-1": 532, "symmetry": "B2", "area_percent_of_strongest": 1, "kinetic_energy_and_motion": "O 73%, Ge 26%"}, {"frequency_cm-1": 712, "symmetry": "A", "area_percent_of_strongest": "<1", "kinetic_energy_and_motion": "O 90%; stretches Ge–O"}, {"frequency_cm-1": 713, "symmetry": "B3", "area_percent_of_strongest": "<1", "kinetic_energy_and_motion": "O 91%; stretches Ge–O"}, {"frequency_cm-1": 778, "symmetry": "B1", "area_percent_of_strongest": "<1", "kinetic_energy_and_motion": "O 93%; stretches Ge–O"}, {"frequency_cm-1": 786, "symmetry": "B2", "area_percent_of_strongest": "<1", "kinetic_energy_and_motion": "O 93%; stretches Ge–O"}], "optical_modes_by_where_symmetry_allows_them": {"Raman": "15A", "Raman and infrared": "14B1 + 14B2 + 14B3"}, "mean_electronic_permittivity": 4.61}, "structure": {"cell": {"a": 4.695, "b": 8.38, "c": 12.666}, "sites": [["Sr", "4a", 0.0816, 0.0668, 0.146], ["Ge", "4a", 0.2325, 0.3393, 0.5671], ["O", "4a", 0.0209, 0.82, 0.0384], ["Se", "4a", 0.0777, 0.2502, 0.7297], ["Se", "4a", 0.079, 0.4132, 0.0324]], "relaxed_in": "r²SCAN", "starting_structure": "a calculated one from the Open Quantum Materials Database"}, "ground_state": {"method": "r²SCAN", "program": "dft", "energy_above_hull_meV_per_atom": 0, "magnetic_order": "none"}, "notes_on_the_results": {"notes": ["Its lines under 50 cm⁻¹ aren't counted among the strongest, in the shares or in the efficiencies. They lie close to the laser's own line, and their areas go nearly as the inverse square of an unsure frequency. As calculated, and in percent of the strongest line above 50 cm⁻¹, those areas are under 1 at 31, 5 at 42 and 5 at 49 cm⁻¹.", "In the vibration at 193 cm⁻¹, with the largest move of an atom taken as 0.1 Å, the first-order changes of length include +0.03 Å for Ge–O (1.80 Å long), +0.07 Å for Ge–Se (2.30 to 2.31 Å long), +0.07 Å for Sr–O (2.49 Å long) and −0.10 to +0.05 Å for Sr–Se (3.20 to 3.28 Å long, and changing most at 3.20).", "For the three strongest lines above 50 cm⁻¹, the sites with at least 15% of the kinetic energy are: Se1 (40%), Se2 (38%) and Ge (15%) in the A line at 193 cm⁻¹; Ge (70%) in the A line at 320 cm⁻¹; Sr (45%), Se1 (34%) and Se2 (20%) in the A line at 52 cm⁻¹. An element's sites are numbered in the structure's order.", "With a least direct gap of only 2.91 eV in r²SCAN, the Raman strengths are rough, and in our test a gap of 1.2 eV gave ZnO the wrong strongest line. They grow fast as a gap narrows, so any error in the gap shows in them, and a laser of 2.33 eV that is near the real gap, or above it, gives other strengths, by resonance.", "Polar modes are given at their transverse frequencies, with only the Raman area that is scattered within about 15 cm⁻¹ of those. Their longitudinal and oblique waves scatter at other frequencies, up to 801 cm⁻¹, and are left out of the lines, the total and the shares.", "A separate calculation of its harmonic spectrum, by frozen waves, found no imaginary mode at its own wavevectors."]}, "run_times": {"this_property": ["r²SCAN DFPT Γ-point phonons, permittivity and Born charges with their ground state (20 atoms, 36 k-points, further k-points of its own for the field's response): 2.5 min on 16 vCPUs (AMD EPYC).", "r²SCAN DFPT Raman tensors and χ⁽²⁾ with their ground state (20 atoms, 30 k-points, further k-points of its own for the field's response): 6.1 min on 16 vCPUs (AMD EPYC).", "Together these used 2.3 vCPU-hours."]}}